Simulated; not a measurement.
{"formula": "Ca2Co2Sn2C", "space_group": "C2/m", "property": "Mössbauer parameters", "of": {"nucleus": "119Sn"}, "method": {"name": "r²SCAN", "program": "dft", "known_error": "In our tests its isomer shifts missed 27 measured ones by 0.12 mm/s on average, and its splittings were typically a quarter off, and too large for tin(II)."}, "notes": ["The parameters are for atoms at rest. Velocities are for the γ ray of 23.87 keV. The splitting has the sign of eQVzz, for the excited level's tabulated quadrupole moment Q of −132 mb (Stone, IAEA, INDC(NDS)-0833, 2021).", "The hyperfine field rests on the calculated magnetic order, leaves out its orbital and dipolar parts, and isn't given as a value. At Sb in Pd₂MnSb it was 15% too large (Phys. Rev. C 13, OSTI 7362589).", "The isomer shift is against CaSnO₃ or SnO₂, from the density at the nucleus by a straight line that is fitted to the measured shifts of 27 sites. How well it ranks similar crystals hasn't been tested.", "Spin–orbit coupling is left out, which can move the gradients at and beside Sn. In our tests it moved some heavy elements' by next to nothing, and Bi's in Bi₂Se₃ by over half.", "The gradients are those of the magnetic state, whose order, uneven filling of the orbitals or slight distortion can give a site a gradient or an asymmetry that the structure's symmetry forbids.", "Where the asymmetry is near 1, the signs and Vzz's axis say little.", "The remaining notes are on the crystal's structure and ground state.", "r²SCAN puts the magnetic metals Cr, Fe and Co too low in energy beside many of their compounds, so one that has been made can seem unstable, most of all where that element is among its competing phases.", "r²SCAN can give a metal moments that are too large, or that the real one lacks, and can choose the wrong order."], "structure": {"cell": {"a": 11.328, "b": 4.249, "c": 7.278, "beta": 129.07}, "sites": [["Ca", "4i", 0.4466, 0, 0.1726], ["Co", "4i", 0.1802, 0, 0.2688], ["Sn", "4i", 0.1678, 0, 0.6097], ["C", "2a", 0, 0, 0]], "relaxed_in": "r²SCAN", "starting_structure": "a calculated one from the Alexandria database"}, "values": {"sites": {"Sn": {"isomer_shift_mm_per_s": 1.89, "quadrupole_splitting_mm_per_s": 1.27, "Vzz_1e21_V_per_m2": 13.3, "asymmetry": 0.99, "contact_hyperfine_field_T": null}}}, "ground_state": {"method": "r²SCAN", "program": "dft", "energy_above_hull_meV_per_atom": 147, "magnetic_order": "antiferromagnetic"}, "notes_on_the_results": {"notes": ["At Sn the asymmetry is so near 1 that the quadrupole splitting and Vzz have no sign.", "At Sn the calculation gives a contact hyperfine field of size 5.7 T.", "By Löwdin's projections, Sn's valence shell holds 1.45 s and 3.12 p electrons, of which the p orbital along the axis of Vzz holds 1.14 electrons, and the two across it 0.99 each on average. These counts move charge from anions to cations, so they compare only between sites with like neighbours, and to about 0.03 electron. In our tests an imbalance of under 0.2 electron followed the gradient poorly. In a few test crystals an s electron was worth about +3.6 mm/s of shift, and a p electron −0.4."]}, "run_times": {"this_property": ["r²SCAN single point with electric field gradients, 2 runs (14 atoms, spin-polarised): 39 s (320 k-points) and 79 s (720 k-points) on 16 vCPUs (AMD EPYC).", "r²SCAN single point (14 atoms, 336 k-points, spin-polarised): 44 s on 16 vCPUs (AMD EPYC).", "Together these used 43 vCPU-minutes."]}}